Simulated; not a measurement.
{"formula": "PaCo2Ir", "space_group": "P4/mmm", "property": "Bader charges", "method": {"name": "r²SCAN, with Bader's analysis of the density", "program": "our DFT code", "known_error": "In our tests on over 100 crystals, our DFT code's and VASP's mean charges of an element differed by 0.01 e in the median, and by about 0.3 e at most, in perchlorates, where our DFT code's match a calculation with all the electrons."}, "notes": ["A Bader charge is not an oxidation state: in a salt it's usually smaller, and in an alloy it also counts how the atoms share the space.", "Our own script averages the atoms' charges, and gives any maximum of the density on a bond between two like atoms of a non-metal or metalloid to those atoms.", "Electrons between the atoms, as in an electride, count as an atom's unless the density has a maximum there.", "The values leave out spin–orbit coupling.", "The remaining notes are on the crystal's structure and ground state.", "Few compounds of Pa have been made, so a missing competing phase is likelier than usual.", "r²SCAN puts the magnetic metals Cr, Fe and Co too low in energy beside many of their compounds, so one that has been made can seem unstable, most of all where that element is among its competing phases.", "A partly filled 5f shell has several states in r²SCAN, and a calculation can end in one that is up to 0.1 eV per atom above the lowest, with another gap and another ranking of the magnetic orders. In our tests, r²SCAN's volumes for metals with moments on uranium, plutonium or americium ran from 6% too small to 15% too large.", "The ground state's moments on protactinium are the spins alone, without the orbital moments that spin–orbit coupling brings. The real moments on protactinium, and their order, may be quite different, and in many such metals they vanish.", "DFT can miss strong correlation in the 5f bands of protactinium, so the real states at the Fermi level may be quite different.", "r²SCAN can give a metal moments that are too large, or that the real one lacks, and can choose the wrong order."], "structure": {"cell": {"a": 3.935, "c": 3.861}, "sites": [["Pa", "1a", 0, 0, 0], ["Co", "2e", 0, 0.5, 0.5], ["Ir", "1c", 0.5, 0.5, 0]], "relaxed_in": "r²SCAN", "starting_structure": "a calculated one from the Open Quantum Materials Database"}, "values": {"mean_charges_e": {"Pa": 1.38, "Co": -0.14, "Ir": -1.11}, "mean_basin_volumes_Å3": {"Pa": 17.1, "Co": 12.0, "Ir": 18.7}}, "ground_state": {"method": "r²SCAN", "program": "our DFT code", "energy_above_hull_meV_per_atom": 77, "magnetic_order": "ferromagnetic"}, "run_times": {"this_property": ["Our DFT code, r²SCAN single point with Bader charges (4 atoms, 3,528 k-points, spin-polarised): 1.9 min on 4 vCPUs (Intel Xeon)."]}}